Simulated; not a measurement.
{"formula": "Ca2RhGe2", "space_group": "C2/m", "property": "electric field gradients and quadrupole couplings", "method": {"name": "r²SCAN", "program": "dft", "known_error": "In our tests on 74 crystals, 83 quadrupole couplings of various elements lay typically 10% from the measured ones, and within 25% four times in five, though small ones can be far off."}, "notes": ["The gradients are for atoms at rest. Vzz is the tensor's principal value of largest size. A coupling is the size of eQVzz/h, for the isotope's tabulated quadrupole moment Q (Stone, IAEA, INDC(NDS)-0833, 2021). A site's number counts its element's sites in the structure's order."], "caution": "Some of these results are doubtful; see the notes after them.", "values": {"sites": {"Ca1": {"Vzz_1e21_V_per_m2": -0.81, "asymmetry": 0.28, "Vzz_axis": "along a (towards a neighbouring Rh)", "isotope": "43Ca", "quadrupole_coupling_size_MHz": 0.796, "highest_NQR_line_MHz": 0.169}, "Ca2": {"Vzz_1e21_V_per_m2": -1.11, "asymmetry": 0.19, "Vzz_axis": "towards a neighbouring Ge", "isotope": "43Ca", "quadrupole_coupling_size_MHz": 1.1, "highest_NQR_line_MHz": 0.234}, "Rh": {"Vzz_1e21_V_per_m2": -5.28, "asymmetry": 0.27}, "Ge1": {"Vzz_1e21_V_per_m2": 9.4, "asymmetry": 0.68, "isotope": "73Ge", "quadrupole_coupling_size_MHz": 44.6, "highest_NQR_line_MHz": 7.14}, "Ge2": {"Vzz_1e21_V_per_m2": 6.87, "asymmetry": 0.55, "isotope": "73Ge", "quadrupole_coupling_size_MHz": 32.6, "highest_NQR_line_MHz": 5.29}}}, "structure": {"cell": {"a": 10.952, "b": 4.334, "c": 10.397, "beta": 119.43}, "sites": [["Ca", "4i", 0.0035, 0, 0.1756], ["Ca", "4i", 0.1843, 0, 0.6078], ["Rh", "4i", 0.2739, 0, 0.1236], ["Ge", "4i", 0.3485, 0, 0.936], ["Ge", "4i", 0.4939, 0, 0.6218]], "relaxed_in": "r²SCAN", "starting_structure": "a calculated one, made by putting other elements into a structure from the Materials Project or the Crystallography Open Database and relaxing it with the learned potential PET-OMat"}, "ground_state": {"method": "r²SCAN", "program": "dft", "energy_above_hull_meV_per_atom": 9, "magnetic_order": "none"}, "notes_on_the_results": {"notes": ["At Rh, Ge1 and Ge2, a coarser mesh of k-points may change the gradient by up to a quarter, or by 0.04 × 10²¹ V/m² where it is small."]}, "run_times": {"this_property": ["r²SCAN single point with electric field gradients, 2 runs (10 atoms): 21 s (900 k-points) and 51 s (2,100 k-points) on 16 vCPUs (AMD EPYC)."]}}